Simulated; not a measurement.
{"formula": "Li2Sb(CO3)(PO4)", "space_group": "P2_1/m", "property": "relaxed structure and formation energy", "method": {"name": "r²SCAN", "program": "dft", "known_error": "On oxides and halides in our tests, it missed measured formation enthalpies by 0.07 eV per atom and volumes by 1% on average. Its competing phases and elements may have used any of our builds. Put on one zero, their energies agreed within 0.13 meV per atom in nine of ten, but about one magnetic run in fifty ended in another state."}, "notes": ["The values with spin–orbit coupling rest on a further run, with no atom moved. All the others leave it out.", "The hull is built from a list of measured and predicted phases of these elements, in the same method. Most of those were relaxed by a learned potential and then loosely by DFT, which in a few left the potential's cell as it was.", "A label such as O1 counts that element's sites, in the structure's order.", "The relaxed crystal is itself among the listed phases, one from the Materials Project.", "The gap in r²SCAN is typically 20 to 30% too narrow, by our tests."], "caution": "Some of these results are doubtful; see the notes after them.", "structure": {"cell": {"a": 5.073, "b": 6.613, "c": 9.304, "beta": 95.19}, "sites": [["Li", "4f", 0.229, 0.0529, 0.2046], ["Sb", "2e", 0.1682, 0.25, 0.6376], ["C", "2e", 0.1575, 0.25, 0.9191], ["P", "2e", 0.7568, 0.25, 0.3672], ["O", "2e", 0.1245, 0.25, 0.05], ["O", "2e", 0.3806, 0.25, 0.8643], ["O", "2e", 0.4711, 0.25, 0.307], ["O", "2e", 0.7787, 0.25, 0.5359], ["O", "2e", 0.9481, 0.25, 0.8196], ["O", "4f", 0.0866, 0.5651, 0.6824]], "relaxed_in": "r²SCAN", "before_relaxation": {"source": "a calculated one from the Materials Project", "space_group": "P2_1/m", "cell": {"a": 5.085, "b": 6.691, "c": 9.312, "beta": 92.91}, "sites": [["Li", "4f", 0.2344, 0.0443, 0.2052], ["Sb", "2e", 0.1801, 0.25, 0.6282], ["C", "2e", 0.2149, 0.25, 0.9132], ["P", "2e", 0.7448, 0.25, 0.3754], ["O", "2e", 0.2052, 0.25, 0.0478], ["O", "2e", 0.4296, 0.25, 0.8426], ["O", "2e", 0.4561, 0.25, 0.3245], ["O", "2e", 0.7725, 0.25, 0.5455], ["O", "2e", 0.9918, 0.25, 0.8281], ["O", "4f", 0.101, 0.5657, 0.6802]]}}, "values": {"formation_energy_eV_per_atom": -1.983, "energy_above_hull_meV_per_atom": 41, "cohesive_energy_eV_per_atom": 5.03, "band_gap_eV": 4.71, "gap_is_direct": true, "least_direct_gap_eV": 4.71, "density_g_per_cm3": 3.1, "volume_Å3_per_atom": 12.95, "magnetic_order": "none", "formation_energy_with_spin_orbit_eV_per_atom": -1.98, "band_gap_with_spin_orbit_eV": 4.64, "least_direct_gap_with_spin_orbit_eV": 4.64, "dimensions_of_bonding": 3, "is_polar": false, "nearest_neighbours_Å": {"C–O": 1.24, "P–O": 1.51, "Li–O": 1.98, "Sb–O": 2.11}, "neighbours": {"Li": "4 O (2 at 1.98, 1 at 2.00 and 1 at 2.20 Å) [LiO₄, with angles of 76 to 152°]", "Sb": "5 O (2 at 2.11, 2 at 2.17 and 1 at 2.28 Å)", "C": "3 O (1 at 1.24, 1 at 1.28 and 1 at 1.34 Å)", "P": "4 O (1 at 1.51, 2 at 1.55 and 1 at 1.56 Å)", "O1": "1 C at 1.24 Å and 2 Li at 1.98 Å", "O2": "1 C at 1.28 Å and 1 Sb at 2.28 Å (C–O–Sb 90°)", "O3": "1 P at 1.51 Å and 2 Li at 1.98 Å", "O4": "1 P at 1.56 Å and 1 Sb at 2.11 Å (P–O–Sb 115°)", "O5": "1 C at 1.34 Å, 1 Sb at 2.11 Å and 2 Li at 2.20 Å", "O6": "1 P at 1.55 Å, 1 Li at 2.00 Å and 1 Sb at 2.17 Å"}, "shortest_distances_of_other_pairs_Å": {"Li–Li": 2.61, "Li–Sb": 3.28}, "lowest_mixture_of_other_formulas": [{"formula": "Li2CO3", "space_group": "C2/c", "share_of_atoms": 0.5, "formation_energy_eV_per_atom": -2.024, "structure_is_from": "the Materials Project"}, {"formula": "SbPO4", "space_group": "P2_1/m", "share_of_atoms": 0.5, "formation_energy_eV_per_atom": -2.025, "structure_is_from": "the Materials Project"}], "energy_above_that_mixture_meV_per_atom": 41}, "notes_on_the_results": {"notes": ["DFT reaches this structure both by itself and after a learned potential has taken the relaxation's first steps. No distortion of lower symmetry was looked for, except any that an order of spins or orbitals brings, so the crystal may be unstable against one.", "The crystal's relaxation moved far from the starting structure.", "Through its 4 O, Li shares edges with 1 Li and 1 Sb, and corners with 1 Li (Li–O–Li 131°), 2 C and 2 P. Through its 5 O, Sb shares edges with 2 Li and 1 C, and corners with 3 P. Through its 3 O, C shares an edge with 1 Sb, and corners with 4 Li. Through its 4 O, P shares corners with 4 Li and 3 Sb.", "The formation energy is relative to bcc Li, rhombohedral Sb, graphite, black P (measured enthalpies usually start from red P or else from white P, which lies higher) and O₂ molecules.", "Learned potentials relaxed some other structures of this formula and put them higher, and DFT didn't calculate them, so one may still be lower. The nearest is in space group P2_1, and is estimated to lie about 25 meV per atom higher.", "No moments survive from a start with parallel spins.", "The band gap is direct, at a point near k = (0.5, 0.48, −0.5). Here k is in the reciprocal axes of the conventional cell."]}, "run_times": {"relaxation_and_ground_state": ["The learned potential PET-MAD, first guess at the structure, which DFT may not use (24 atoms): 14 s on 4 vCPUs (AMD EPYC).", "r²SCAN single point, 3 runs (24 atoms): from 9 s (36 k-points, spin-polarised) to 15 s (120 k-points) on 16 vCPUs (Intel Xeon), summing to 37 s.", "r²SCAN single point (24 atoms, 24 k-points): 17 s on 4 vCPUs (Intel Xeon).", "r²SCAN relaxation, 2 runs (24 atoms, 8 steps): 15 s (36 k-points) and 20 s (24 k-points) on 16 vCPUs (Intel Xeon).", "r²SCAN single point with band energies, 5 runs (24 atoms, 36 k-points): from 6 s (bands at 27 k-points) to 10 s (bands at 29 k-points) on 16 vCPUs, summing to 38 s.", "r²SCAN+SOC single point with band energies (24 atoms, 24 k-points, bands at 14 k-points): 16 s on 16 vCPUs (Intel Xeon).", "Together these used 36 vCPU-minutes."]}}